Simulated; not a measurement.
{"formula": "Ti4C2ON", "space_group": "R-3m", "property": "plasma frequency and Fermi velocity", "method": {"name": "r²SCAN", "program": "The DFT code and BoltzTraP2 26.3.1", "known_error": "In our tests on 28 metals, its plasma frequencies missed the measured ones by 13% in the median and were mostly too high, most of all in the magnets Fe and FeSn, at 1.7 and 2.6 times the measured."}, "notes": ["BoltzTraP2 interpolated the bands from 765 irreducible k-points. The sums over the Fermi surface are at 300 K, without spin–orbit coupling. The plasma frequency is Drude's, unscreened. All electrons are taken to have one mean free path λ, which isn't calculated. Correlations that make electrons heavier are left out."], "caution": "The crystal's structure or ground state is in some doubt; see the notes after the results.", "values": {"plasma_frequency_eV": 5.33, "rms_fermi_velocity_1e5_m_per_s": 5.15, "resistivity_times_mean_free_path_1e-16_ohm_m2": 9.57, "lowest_plasma_frequency_eV": 4.06, "highest_plasma_frequency_eV": 5.86, "resistivity_times_mean_free_path_along_best_axis_1e-16_ohm_m2": 8.13, "resistivity_times_mean_free_path_along_worst_axis_1e-16_ohm_m2": 14.8}, "structure": {"cell": {"a": 3.023, "c": 30.012}, "sites": [["Ti", "6c", 0, 0, 0.1249], ["Ti", "6c", 0, 0, 0.3789], ["C", "6c", 0, 0, 0.2499], ["O", "3a", 0, 0, 0], ["N", "3b", 0, 0, 0.5]], "relaxed_in": "r²SCAN", "starting_structure": "a calculated one, made by putting other elements into a structure from the Materials Project or the Crystallography Open Database and relaxing it with the learned potential PET-OMat"}, "ground_state": {"method": "r²SCAN", "program": "dft", "energy_above_hull_meV_per_atom": 22, "magnetic_order": "none"}, "notes_on_the_results": {"notes": ["The plasma frequency is 5.86 eV in the ab plane and 4.06 along c, with a root mean square of 5.33. On their own k-mesh, these sums have 0.41 states per eV and atom at the Fermi level.", "The resistivity times λ is 8.13 × 10⁻¹⁶ Ω m² in the ab plane and 14.8 along c, with a harmonic mean of 9.57.", "The remaining notes are on the crystal's structure and ground state.", "Another structure of this formula, one from Alexandria in space group P2/m, lies 14 meV per atom below the crystal."]}, "run_times": {"this_property": ["r²SCAN single point with band energies (8 atoms, 675 k-points, bands at 111 k-points): 14 s on 4 vCPUs (AMD EPYC).", "r²SCAN single point with band energies, 4 runs (8 atoms, 675 k-points): from 7 s (bands at 320 k-points) to 10 s (bands at 765 k-points) on 16 vCPUs (AMD EPYC), summing to 34 s.", "BoltzTraP2, band interpolation and Boltzmann transport, 3 runs (8 atoms, 5 bands): from 8 s (111 irreducible k-points) to 9 s (765 irreducible k-points) on 4 vCPUs (AMD EPYC), summing to 26 s.", "Together these used 12 vCPU-minutes."]}}